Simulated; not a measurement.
{"series": "Binding of L, with a charge of −1, to give Hf(IV) with 1 × L, at a net charge of +3", "what_changes": "the ligand L", "about": "These values are gathered from the members' own records, and the series may have further members that aren't given here. A pair of members is compared in the methods that have both. The methods disagree on it if two put it in opposite orders, each by more than any stated margin, and it's otherwise too close to tell if one is within that margin. Signs are counted likewise. A percentage is null where the mean size is within the margin. Agreement between methods doesn't show that they're right.", "quantities": [{"quantity": "log₁₀ K of binding, with 12 outer waters", "methods_and_checks": ["Single points in def2-TZVPD and SMD water, with any CCSD(T) in a local approximation (DLPNO) and near its basis limit, on B3LYP-D4's structures and vibrations of the lowest forms that a learned potential proposed, at 25 °C. Any CCSD(T) has ωB97M-V's outer waters. All methods share their arrangements, which scatter by about 6 kJ/mol a solute, so small differences between members may be chance. Against 553 binding constants that were measured, or follow from measured constants, ωB97M-V's values with 12 outer waters were 2.5 powers of ten off on average (50% of their mean size), with a mean error of +1.8. The other methods' average misses were: PBE0-D3(BJ) 3.3, r²SCAN-D4 2.9, CCSD(T) 2.5 (on 131). Between like-charged cases that differ only in the ion or the ligand, the 2741 changes were off by 67% of their measured mean size, and 92% of the 1754 of a power of ten or more had the right sign. Within one oxidation state, the 2708 changes were off by 67% of their measured mean size, and 92% of the 1736 of a power of ten or more had the right sign. The check of ωB97M-V, whose marks were 2 powers of ten, 50% and 85%, was missed."], "members": [{"member": "chloride, as Cl⁻", "note": "[Hf(H₂O)₈]⁴⁺ + Cl⁻ ⇌ [HfCl(H₂O)₇]³⁺ + H₂O.", "ωB97M-V": -6.3, "PBE0-D3(BJ)": -5.3, "r²SCAN-D4": -6.1, "CCSD(T)": -4.0}, {"member": "fluoride, as F⁻", "note": "[Hf(H₂O)₈]⁴⁺ + F⁻ ⇌ [HfF(H₂O)₇]³⁺ + H₂O.", "ωB97M-V": 9.1, "PBE0-D3(BJ)": 9.6, "r²SCAN-D4": 9.3, "CCSD(T)": 11.9}], "agreement": {"margin": 0.5, "all methods": {"on_each_member's_sign": {"agree": 2, "disagree": 0}, "on_each_pair's_order": {"agree": 1, "disagree": 0}}, "PBE0-D3(BJ) against ωB97M-V": {"on_each_member's_sign": {"agree": 2, "disagree": 0}, "on_each_pair's_order": {"agree": 1, "disagree": 0}, "mean_difference": 0.75, "mean_absolute_difference_as_percent_of_the_mean_size": 9.7, "mean_absolute_difference_in_changes_between_members_as_percent_of_their_mean_size": 3.2}, "r²SCAN-D4 against ωB97M-V": {"on_each_member's_sign": {"agree": 2, "disagree": 0}, "on_each_pair's_order": {"agree": 1, "disagree": 0}, "mean_difference": 0.2, "mean_absolute_difference_as_percent_of_the_mean_size": 2.6, "mean_absolute_difference_in_changes_between_members_as_percent_of_their_mean_size": 0.0}, "CCSD(T) against ωB97M-V": {"on_each_member's_sign": {"agree": 2, "disagree": 0}, "on_each_pair's_order": {"agree": 1, "disagree": 0}, "mean_difference": 2.55, "mean_absolute_difference_as_percent_of_the_mean_size": 33.1, "mean_absolute_difference_in_changes_between_members_as_percent_of_their_mean_size": 3.2}}}, {"quantity": "log₁₀ K of binding, with no outer waters", "methods_and_checks": ["Single points in def2-TZVPD and SMD water, with any CCSD(T) in a local approximation (DLPNO) and near its basis limit, on B3LYP-D4's structures and vibrations of the lowest forms that a learned potential proposed, at 25 °C. Each species' form was chosen by ωB97M-V, allowing for outer waters, and so needn't be its lowest without them, or in another method. Against 553 binding constants that were measured, or follow from measured constants, ωB97M-V's values with no outer waters were 9.3 powers of ten off on average (185% of their mean size), with a mean error of +9.3. The other methods' average misses were: PBE0-D3(BJ) 10.0, r²SCAN-D4 10.1, LC-ωPBE-D3(BJ) 10.4, CCSD(T) 9.1 (on 188). Between like-charged cases that differ only in the ion or the ligand, the 2741 changes were off by 121% of their measured mean size, and 93% of the 1754 of a power of ten or more had the right sign. Within one oxidation state, the 2708 changes were off by 120% of their measured mean size, and 93% of the 1736 of a power of ten or more had the right sign. The check of ωB97M-V, whose marks were 2 powers of ten, 50% and 85%, was missed."], "members": [{"member": "chloride, as Cl⁻", "note": "[Hf(H₂O)₈]⁴⁺ + Cl⁻ ⇌ [HfCl(H₂O)₇]³⁺ + H₂O.", "ωB97M-V": 7.9, "PBE0-D3(BJ)": 9.0, "r²SCAN-D4": 8.8, "LC-ωPBE-D3(BJ)": 8.6, "CCSD(T)": 10.2}, {"member": "fluoride, as F⁻", "note": "[Hf(H₂O)₈]⁴⁺ + F⁻ ⇌ [HfF(H₂O)₇]³⁺ + H₂O.", "ωB97M-V": 27.6, "PBE0-D3(BJ)": 27.8, "r²SCAN-D4": 29.3, "LC-ωPBE-D3(BJ)": 26.6, "CCSD(T)": 30.4}], "agreement": {"margin": 0.5, "all methods": {"on_each_member's_sign": {"agree": 2, "disagree": 0}, "on_each_pair's_order": {"agree": 1, "disagree": 0}}, "PBE0-D3(BJ) against ωB97M-V": {"on_each_member's_sign": {"agree": 2, "disagree": 0}, "on_each_pair's_order": {"agree": 1, "disagree": 0}, "mean_difference": 0.65, "mean_absolute_difference_as_percent_of_the_mean_size": 3.7, "mean_absolute_difference_in_changes_between_members_as_percent_of_their_mean_size": 4.6}, "r²SCAN-D4 against ωB97M-V": {"on_each_member's_sign": {"agree": 2, "disagree": 0}, "on_each_pair's_order": {"agree": 1, "disagree": 0}, "mean_difference": 1.3, "mean_absolute_difference_as_percent_of_the_mean_size": 7.3, "mean_absolute_difference_in_changes_between_members_as_percent_of_their_mean_size": 4.1}, "LC-ωPBE-D3(BJ) against ωB97M-V": {"on_each_member's_sign": {"agree": 2, "disagree": 0}, "on_each_pair's_order": {"agree": 1, "disagree": 0}, "mean_difference": -0.15, "mean_absolute_difference_as_percent_of_the_mean_size": 4.8, "mean_absolute_difference_in_changes_between_members_as_percent_of_their_mean_size": 8.6}, "CCSD(T) against ωB97M-V": {"on_each_member's_sign": {"agree": 2, "disagree": 0}, "on_each_pair's_order": {"agree": 1, "disagree": 0}, "mean_difference": 2.55, "mean_absolute_difference_as_percent_of_the_mean_size": 14.4, "mean_absolute_difference_in_changes_between_members_as_percent_of_their_mean_size": 2.5}}}, {"quantity": "the product's shortest bond from the centre to that ligand, in Å", "methods_and_checks": ["B3LYP-D4 in C-PCM water, with no outer waters. Each species' form was chosen by ωB97M-V, allowing for outer waters, and so needn't be its lowest without them, or in another method."], "members": [{"member": "chloride, as Cl⁻", "note": "In [HfCl(H₂O)₇]³⁺.", "B3LYP-D4": 2.479}, {"member": "fluoride, as F⁻", "note": "In [HfF(H₂O)₇]³⁺.", "B3LYP-D4": 1.963}]}]}